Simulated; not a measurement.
{"formula": "NaTl(SO4)2", "space_group": "C2/m", "property": "Bader charges", "method": {"name": "r²SCAN, with Bader's analysis of the density", "program": "our DFT code", "known_error": "In our tests on over 100 crystals, our DFT code's and VASP's mean charges of an element differed by 0.01 e in the median, and by about 0.3 e at most, in perchlorates, where our DFT code's match a calculation with all the electrons."}, "notes": ["Sites are numbered by element in the order of the structure's list, and are given only where an element's atoms differ by 0.05 e or more.", "A Bader charge is not an oxidation state: in a salt it's usually smaller, and in an alloy it also counts how the atoms share the space.", "Our own script averages the atoms' charges, and gives any maximum of the density on a bond between two like atoms of a non-metal or metalloid to those atoms.", "The values leave out spin–orbit coupling.", "The remaining notes are on the crystal's structure and ground state.", "The gap in r²SCAN is typically 20 to 30% too narrow, by our tests."], "structure": {"cell": {"a": 8.247, "b": 5.374, "c": 7.325, "beta": 89.16}, "sites": [["Na", "2a", 0, 0, 0], ["Tl", "2c", 0, 0, 0.5], ["S", "4i", 0.3601, 0, 0.2688], ["O", "4i", 0.2618, 0, 0.1084], ["O", "4i", 0.2673, 0, 0.4449], ["O", "8j", 0.0323, 0.2741, 0.7312]], "relaxed_in": "r²SCAN", "starting_structure": "a calculated one, made by putting other elements into a structure from the Materials Project or the Crystallography Open Database and relaxing it with the learned potential PET-OMat"}, "values": {"mean_charges_e": {"Na": 0.92, "Tl": 1.85, "S": 4.07, "O": -1.36}, "charges_of_unlike_sites_e": {"O1": -1.4, "O2": -1.35, "O3": -1.35}, "mean_basin_volumes_Å3": {"Na": 8.8, "Tl": 15.1, "S": 3.6, "O": 16.0}}, "ground_state": {"method": "r²SCAN", "program": "our DFT code", "energy_above_hull_meV_per_atom": 0, "magnetic_order": "none"}, "run_times": {"this_property": ["Our DFT code, r²SCAN single point with Bader charges (12 atoms, 240 k-points): 20 s on 4 vCPUs (Intel Xeon)."]}}